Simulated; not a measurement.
{"formula": "Na4ZnP2", "space_group": "R-3m", "property": "spin–orbit splittings at the band edges", "method": {"name": "r²SCAN with spin–orbit coupling", "program": "dft", "known_error": "In our tests on 11 semiconductors with no atom heavier than tellurium, r²SCAN's split-off energies were typically 5% under the measured ones (in Carrier and Wei, arXiv:cond-mat/0403409), while its gaps are usually too narrow, and its spin splittings have had only one test against measurement (Sakano et al., arXiv:1205.3005)."}, "notes": ["The bands, and so the gap, were made self-consistent with spin–orbit coupling, with no atom moved.", "The crystal has an inversion, which with time reversal keeps every level twofold, so no band's spins are split.", "Coordinates of k are in the reciprocal axes of the conventional cell.", "The remaining notes are on the crystal's structure and ground state.", "The gap in r²SCAN+rVV10 is typically 20 to 30% too narrow, by our tests."], "structure": {"cell": {"a": 4.943, "c": 24.331}, "sites": [["Na", "6c", 0, 0, 0.208], ["Na", "6c", 0, 0, 0.3963], ["Zn", "3a", 0, 0, 0], ["P", "6c", 0, 0, 0.0899]], "relaxed_in": "r²SCAN+rVV10", "starting_structure": "a calculated one, made by putting other elements into a structure from the Materials Project or the Crystallography Open Database and relaxing it with the learned potential PET-OMat"}, "values": {"r²SCAN_gap_without_the_coupling_eV": 1.39, "r²SCAN_gap_with_the_coupling_eV": 1.37, "valence_top_at": "zone-boundary point k = (0, 0, 1.5)", "conduction_bottom_at": "Γ", "valence_spin_splitting_meV": 0, "valence_spin_splitting_coefficient_α_eV_Å": 0, "conduction_spin_splitting_meV": 0, "conduction_spin_splitting_coefficient_α_eV_Å": 0}, "ground_state": {"method": "r²SCAN+rVV10", "program": "dft", "energy_above_hull_meV_per_atom": 19, "magnetic_order": "none"}, "notes_on_the_results": {"notes": ["Without the coupling, neither edge is a threefold level that lies clear of the other bands, so no split-off energy is given."]}, "run_times": {"this_property": ["r²SCAN single point, 2 runs (7 atoms): 4 s (64 k-points) and 4 s (256 k-points) on 4 vCPUs (Intel Xeon).", "r²SCAN single point with band energies, 2 runs (7 atoms, 64 k-points): 5 s (bands at 13 k-points) and 6 s (bands at 56 k-points) on 4 vCPUs (AMD EPYC).", "r²SCAN+SOC single point with band energies (7 atoms, 64 k-points, with a search for the band edges over many further k-points): 8 s on 16 vCPUs (Intel Xeon).", "Together these used 3.4 vCPU-minutes."]}}